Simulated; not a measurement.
{"formula": "KPaI6", "space_group": "C2/m", "property": "effective masses", "method": {"name": "r²SCAN+rVV10 without spin–orbit coupling or phonons, as the bare bands' conductivity masses, averaged over each edge's carriers at 300 K", "program": "The DFT code and BoltzTraP2 26.3.1"}, "notes": ["A carrier's mass is the harmonic mean over directions.", "The distance to the next band is the least at one k-point, among the states within 0.1 eV of the edge.", "A density-of-states mass gives the effective density of states at 300 K, and can lie under the conductivity mass where a band isn't parabolic.", "Values are capped at 50 mₑ. A heavier mass is only rough, and the interpolation's noise can make it far too light.", "In reality an actinide's 5f bands are much changed by spin–orbit coupling and by correlation, which are left out, so the figures for any edge that is made of them are only a rough guide.", "Coordinates of k are in the reciprocal axes of the conventional cell.", "The remaining notes are on the crystal's structure and ground state.", "Few compounds of Pa have been made, so a missing competing phase is likelier than usual.", "Where empty 5f levels set the gap, that in r²SCAN+rVV10 can be far narrower than a hybrid functional's, and we haven't tested it against measurement.", "With spin–orbit coupling a gap in r²SCAN+rVV10 is usually too narrow, so it needn't be nearer the real one than the gap without."], "caution": "Some of these results are doubtful; see the notes after them.", "structure": {"cell": {"a": 8.302, "b": 12.383, "c": 7.539, "beta": 105.97}, "sites": [["K", "2a", 0, 0, 0], ["Pa", "2d", 0, 0.5, 0.5], ["I", "4i", 0.2363, 0, 0.6894], ["I", "8j", 0.1793, 0.3296, 0.7505]], "relaxed_in": "r²SCAN+rVV10", "starting_structure": "a calculated one from the Alexandria database"}, "values": {"electron_mass_mₑ": "over 50", "electron_masses_by_direction_mₑ": {"at 3° from c": "over 50", "along b": "over 50", "at 3° from the normal to the bc plane": "over 50"}, "electron_mass_within_layers_mₑ": "over 50", "electron_density_of_states_mass_mₑ": 29, "effective_density_of_conduction_states_at_300_K_per_cm3": 4e+21, "conduction_bottom_at": "zone-boundary point k = (0, 1, 0.5)", "distance_to_the_next_conduction_band_eV": 0.12, "hole_mass_mₑ": 1.3, "hole_masses_by_direction_mₑ": {"along b": 0.75, "at 13° from the normal to the ab plane": 1.5, "at 13° from a": 3.3}, "hole_mass_within_layers_mₑ": 2.1, "hole_density_of_states_mass_mₑ": 1.5, "effective_density_of_valence_states_at_300_K_per_cm3": 4.7e+19, "valence_top_at": "zone-boundary point k = (0, 0, 0.5)", "distance_to_the_next_valence_band_eV": 0.15}, "ground_state": {"method": "r²SCAN+rVV10", "program": "dft", "energy_above_hull_meV_per_atom": 0, "magnetic_order": "none"}, "notes_on_the_results": {"notes": ["The conduction band comes within 0.02 eV of its bottom at the zone-boundary point k = (0, 0, 0.5) too.", "Electrons, whose edge lies at the zone-boundary point k = (0, 1, 0.5): 830 mₑ at 3° from c, 1700 along b and 2900 at 3° from the normal to the bc plane, with a harmonic mean of 1400. Within the layers the mass runs from 830 mₑ at 3° from c to 2900 at 3° from the normal to the bc plane, with a harmonic mean of 1300. Their band comes within 0.02 eV of that edge at the zone-boundary point k = (0, 0, 0.5), where the gap counts as direct. Their density-of-states mass, with all bands and valleys, is 29.3 mₑ. At the edge's own wavevector, the next band lies 0.24 eV higher. Among the states within 0.1 eV of the edge, that vertical distance falls to about 0.12 eV."], "on_the_method": {"known_error": "We have no test on bands as narrow as its electrons', whose masses depend strongly on the functional, and whose real carriers often hop as small polarons."}}, "run_times": {"this_property": ["r²SCAN+rVV10 single point with band energies, 5 runs (8 atoms, 3×3×3 k-mesh): from 10 s (bands at 48 k-points) to 24 s (bands at 320 k-points) on 16 vCPUs, summing to 86 s.", "BoltzTraP2, band interpolation and Boltzmann transport (8 atoms, 10 bands, 553 irreducible k-points): 5 s on 4 vCPUs (AMD EPYC).", "Together these used 23 vCPU-minutes."]}}